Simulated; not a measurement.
{"material": "amorphous SiO₂/largely crystalline HfO₂ with an oxide layer of Yb", "family": "dipole layers between amorphous silica and largely crystalline hafnia", "design": {"dopant": "Yb", "codopant": null, "share": 50}, "added_cations_1e14_per_cm2": {"Yb": 7.26}, "method": "Learned potentials made this structure. NEP89 quenched the two films, and PET-MAD relaxed them, and then, with every mass set to 25 u, melted the middle of the stack at 5000 K, held it at 3200 K for 4.5 ps, cooled it to 1400 K in 9 ps and then to 100 K, and relaxed it. r²SCAN in VASP at 420 eV (PAW, Γ point, dipole correction) then relaxed it for up to 12 steps, towards 0.12 eV/Å. Atoms tagged 0 stayed where the potentials put them, and those tagged 2 moved as one body. A threshold shift is the vacuum step of a blank, which is the same stack with a layer of HfO₂, less this stack's. The learned potential is poor for open 4f shells, so it melted Lu in place of Yb, and only the DFT relaxation tells the two apart. There Yb is trivalent, with its 4f electrons held in the core, so their levels are left out of the gap. Our DFT code has no PAW file of Eu, Gd or Yb with 4f in the core, so VASP calculated these cells. The undoped ones are our DFT code's.", "check_against_measurements": "This method missed its check: for six elements, differences between mean shifts were 0.32 V off, where 0.25 was allowed and predicting no change gives 0.44. That supports a large change's direction, and not its size. The other quantities are unchecked. No measured shift was compared for Yb.", "limits": "There is no silicon channel, gate metal or fixed charge, and the layer was put at the interface by hand. The potentials have no explicit long-range electrostatics. PET-MAD's energies favour large dipoles more than r²SCAN's do, so it probably exaggerates differences between layers. The slab's free faces can set its gap. The melt's height is fixed by an assumed volume for each oxide, which the added thickness mostly repeats.", "note": "This is one small glass. Its step scatters from glass to glass by 0.6 to 1.2 V, depending on the layer, so only the mean of many is a prediction. A state's shares are of its weight inside VASP's PAW spheres, and another division would give other shares.", "zero_of_the_shifts": "The blank only adds HfO₂ to HfO₂, which should shift nothing, yet its vacuum step lies 0.26 ± 0.05 V from that of the stack with no layer, for an unknown cause. So the zero of these shifts is unsure by about that much, and those from the blank were mostly more negative than the measured ones.", "threshold_shift_of_all_cells_V": {"mean": -0.272, "standard_error": 0.088, "cells": 127, "mean_from_the_stack_with_no_layer": -0.004}, "r2SCAN": {"vacuum_step_hafnia_less_silica_eV": -0.746, "slab_gap_eV": 4.18, "highest_filled_state_shares": {"Si": 0.0, "O": 0.93, "Hf": 0.06, "Yb": 0.01}, "lowest_empty_state_shares": {"Si": 0.04, "O": 0.3, "Hf": 0.24, "Yb": 0.42}, "threshold_shift_V": -0.65, "largest_force_left_eV_per_angstrom": 0.429, "dopants": {"Yb": {"effective_coordination_number": 5.08, "oxygen_bond_angstrom": 2.195, "share_of_its_oxygens_on_Si": 0.5, "share_of_its_oxygens_on_Hf": 0.63}}, "Si_O_Si_bridges": 40, "oxygens_on_one_Si": 16, "O_O_bonds": 0}, "structure_from_the_learned_potentials": {"cell_angstrom": [10.5, 10.5, 29.0], "elements": "Si O O Si O O O O O O O O O O Si O O O O Si O Si O Si O O O Si O O Si O Si Si O O O O O Si O O Si Si Si Si Si O O O O O O Si Si O O O Si Si Si Si O O O O O O Si Si O O O O Hf O O Hf Hf O O Hf O O O O O Hf Hf O O Hf Hf O O Hf O O O O O Hf O O O Hf Hf Hf O O Hf O O O Hf O O O O O O O O Hf O Hf Hf Hf Hf O O O O O O O O Hf Hf Hf Hf O O O O O O O O Yb O Yb O Yb Yb O Yb O Yb O Yb Yb O O", "tags": "10011111001101001000000010101101100110010001010000011001001111001111100122122122222111111222112121112121222112121222112211221121211122121222111111111111111111111111", "positions_angstrom": [[5.467, 5.076, 9.843], [6.033, 1.217, 6.288], [3.886, 8.082, 8.604], [3.236, 4.599, 11.693], [0.794, 6.679, 15.355], [10.263, 7.057, 11.478], [0.015, 0.578, 9.474], [6.543, 3.903, 10.233], [4.447, 2.524, 8.014], [1.002, 2.716, 5.251], [1.883, 1.229, 13.956], [6.964, 3.572, 14.027], [8.086, 0.843, 7.973], [1.543, 7.63, 9.764], [3.244, 1.565, 8.544], [6.092, 9.52, 7.82], [1.98, 5.568, 11.455], [9.304, 9.105, 8.022], [6.905, 5.936, 6.016], [1.547, 9.244, 5.854], [5.449, 5.414, 8.266], [9.769, 4.477, 8.483], [0.288, 3.91, 7.383], [2.596, 6.413, 5.978], [4.652, 0.847, 12.576], [10.462, 9.365, 5.575], [8.19, 10.008, 10.139], [6.982, 0.121, 6.99], [4.353, 5.028, 12.827], [0.671, 2.101, 11.658], [2.14, 1.703, 5.866], [5.74, 6.395, 10.71], [2.041, 7.691, 14.993], [4.805, 9.402, 8.791], [7.857, 9.764, 5.922], [8.99, 3.417, 9.429], [4.772, 8.815, 12.75], [8.753, 5.523, 7.793], [1.642, 5.239, 5.38], [1.452, 2.528, 13.02], [5.622, 3.816, 6.115], [9.032, 7.354, 5.959], [8.516, 5.862, 6.229], [8.004, 4.715, 13.482], [4.952, 2.414, 6.464], [1.15, 0.949, 10.623], [9.152, 8.893, 6.387], [4.192, 6.049, 5.958], [2.104, 0.169, 5.314], [2.278, 7.878, 5.272], [9.487, 4.816, 5.368], [2.501, 1.635, 9.97], [9.655, 0.024, 12.125], [5.515, 5.344, 6.631], [2.284, 7.912, 8.355], [5.24, 9.724, 10.347], [2.138, 6.531, 7.532], [2.01, 1.713, 7.502], [9.106, 10.446, 8.898], [8.223, 0.32, 11.542], [0.854, 6.34, 10.541], [8.004, 3.399, 10.722], [3.814, 0.082, 8.382], [1.738, 9.137, 7.458], [0.208, 5.302, 9.522], [8.478, 4.335, 11.966], [4.015, 4.419, 10.284], [1.686, 10.148, 11.509], [5.447, 10.063, 11.928], [0.465, 4.179, 5.793], [3.65, 2.209, 5.516], [9.659, 8.666, 13.889], [7.113, 10.104, 23.683], [1.866, 3.093, 23.7], [6.968, 8.151, 19.575], [1.866, 10.098, 23.688], [4.309, 6.59, 23.749], [2.019, 8.42, 19.579], [5.738, 3.093, 22.209], [9.553, 3.097, 23.746], [7.113, 3.1, 23.676], [0.493, 10.098, 22.216], [9.555, 6.6, 23.74], [5.892, 1.806, 17.909], [8.212, 6.385, 19.31], [6.18, 10.206, 19.82], [0.239, 5.004, 17.985], [3.7, 2.833, 17.138], [6.883, 4.87, 19.534], [1.865, 6.6, 23.699], [4.309, 3.088, 23.744], [0.495, 3.099, 22.225], [9.964, 6.941, 18.41], [4.959, 2.931, 15.521], [9.878, 4.848, 21.931], [5.133, 10.288, 17.848], [1.902, 8.346, 21.737], [0.84, 8.342, 18.007], [3.356, 10.034, 19.212], [1.908, 2.732, 16.187], [7.15, 8.347, 21.732], [8.788, 9.82, 17.242], [9.876, 8.349, 21.925], [9.21, 3.189, 16.617], [1.905, 4.85, 21.744], [8.408, 8.348, 23.314], [3.157, 1.34, 23.322], [7.084, 1.618, 19.596], [0.858, 10.077, 20.201], [7.151, 4.856, 21.727], [2.093, 1.153, 19.671], [4.308, 10.09, 23.747], [8.744, 8.835, 19.043], [9.554, 10.098, 23.739], [8.404, 1.348, 23.31], [7.148, 1.349, 21.725], [5.884, 3.163, 20.162], [5.809, 6.512, 20.122], [9.877, 1.351, 21.926], [4.622, 1.341, 21.925], [10.111, 0.158, 16.036], [3.257, 2.693, 19.11], [4.627, 4.844, 21.934], [3.157, 8.34, 23.322], [5.566, 8.275, 18.06], [0.181, 8.783, 12.337], [8.405, 4.848, 23.314], [1.49, 0.68, 16.102], [5.739, 10.094, 22.214], [0.721, 3.01, 20.028], [8.721, 1.032, 18.53], [6.914, 10.153, 16.799], [1.901, 1.353, 21.737], [4.625, 8.342, 21.931], [6.225, 4.839, 17.58], [7.115, 6.599, 23.693], [0.94, 1.244, 18.037], [0.496, 6.599, 22.222], [5.744, 6.594, 22.219], [3.16, 4.841, 23.327], [9.94, 2.701, 18.404], [2.127, 9.339, 15.342], [0.674, 6.701, 20.089], [3.198, 4.732, 17.449], [6.99, 10.182, 12.379], [7.864, 1.888, 11.284], [3.462, 7.106, 15.514], [8.875, 7.737, 16.779], [3.148, 6.825, 19.057], [6.995, 3.241, 16.365], [3.595, 0.677, 16.796], [4.383, 6.476, 17.384], [8.299, 3.364, 19.385], [5.499, 6.807, 12.675], [0.466, 4.384, 15.734], [9.136, 4.931, 14.606], [9.119, 7.052, 14.884], [2.907, 3.141, 12.411], [2.957, 9.972, 13.317], [7.318, 6.226, 13.532], [4.976, 2.89, 13.484], [2.049, 4.875, 19.382], [0.753, 3.666, 13.808], [1.915, 8.035, 13.322]]}, "structure_after_r2SCAN": {"cell_angstrom": [10.5, 10.5, 29.0], "elements": "Si O O Si O O O O O O O O O O Si O O O O Si O Si O Si O O O Si O O Si O Si Si O O O O O Si O O Si Si Si Si Si O O O O O O Si Si O O O Si Si Si Si O O O O O O Si Si O O O O Hf O O Hf Hf O O Hf O O O O O Hf Hf O O Hf Hf O O Hf O O O O O Hf O O O Hf Hf Hf O O Hf O O O Hf O O O O O O O O Hf O Hf Hf Hf Hf O O O O O O O O Hf Hf Hf Hf O O O O O O O O Yb O Yb O Yb Yb O Yb O Yb O Yb Yb O O", "tags": "10011111001101001000000010101101100110010001010000011001001111001111100122122122222111111222112121112121222112121222112211221121211122121222111111111111111111111111", "positions_angstrom": [[5.351, 5.116, 9.84], [6.033, 1.217, 6.288], [3.886, 8.082, 8.604], [3.081, 4.671, 11.642], [0.46, 6.818, 15.204], [10.108, 7.165, 11.34], [-0.016, 0.62, 9.431], [6.397, 3.922, 10.208], [4.447, 2.524, 8.014], [1.002, 2.716, 5.251], [1.586, 1.344, 13.867], [6.704, 3.641, 14.044], [8.086, 0.843, 7.973], [1.51, 7.673, 9.747], [3.244, 1.565, 8.544], [6.092, 9.52, 7.82], [1.858, 5.679, 11.463], [9.304, 9.105, 8.022], [6.905, 5.936, 6.016], [1.547, 9.244, 5.854], [5.449, 5.414, 8.266], [9.769, 4.477, 8.483], [0.288, 3.91, 7.383], [2.596, 6.413, 5.978], [4.498, 0.939, 12.507], [10.462, 9.365, 5.575], [8.209, 9.967, 10.167], [6.982, 0.121, 6.99], [4.195, 5.091, 12.774], [0.541, 2.257, 11.528], [2.14, 1.703, 5.866], [5.595, 6.441, 10.703], [1.682, 7.844, 14.877], [4.805, 9.402, 8.791], [7.857, 9.764, 5.922], [8.914, 3.468, 9.425], [4.595, 8.93, 12.747], [8.753, 5.523, 7.793], [1.642, 5.239, 5.38], [1.24, 2.674, 12.943], [5.622, 3.816, 6.115], [9.032, 7.354, 5.959], [8.516, 5.862, 6.229], [7.761, 4.742, 13.454], [4.952, 2.414, 6.464], [1.087, 1.058, 10.579], [9.152, 8.893, 6.387], [4.192, 6.049, 5.958], [2.104, 0.169, 5.314], [2.278, 7.878, 5.272], [9.487, 4.816, 5.368], [2.482, 1.683, 9.955], [9.559, 0.212, 12.142], [5.515, 5.344, 6.631], [2.284, 7.912, 8.355], [5.21, 9.741, 10.345], [2.138, 6.531, 7.532], [2.01, 1.713, 7.502], [9.09, 10.443, 8.904], [8.118, 0.378, 11.527], [0.752, 6.415, 10.508], [7.866, 3.428, 10.672], [3.814, 0.082, 8.382], [1.738, 9.137, 7.458], [0.204, 5.313, 9.502], [8.263, 4.334, 11.962], [3.871, 4.491, 10.235], [1.567, 10.261, 11.48], [5.318, 10.142, 11.922], [0.465, 4.179, 5.793], [3.65, 2.209, 5.516], [9.365, 8.736, 13.654], [6.441, 10.275, 23.496], [1.193, 3.264, 23.514], [6.328, 8.304, 19.413], [1.193, 10.269, 23.502], [3.636, 6.761, 23.563], [1.376, 8.577, 19.412], [5.065, 3.264, 22.022], [8.88, 3.268, 23.56], [6.44, 3.272, 23.49], [-0.18, 10.27, 22.03], [8.882, 6.771, 23.554], [5.246, 1.93, 17.789], [7.555, 6.545, 19.119], [5.532, 10.359, 19.649], [-0.357, 5.266, 17.789], [3.152, 2.97, 16.995], [6.261, 5.035, 19.399], [1.193, 6.771, 23.512], [3.636, 3.259, 23.558], [-0.178, 3.271, 22.039], [9.319, 7.125, 18.253], [4.506, 3.053, 15.421], [9.205, 5.019, 21.744], [4.527, 10.422, 17.694], [1.229, 8.517, 21.55], [0.204, 8.52, 17.849], [2.702, 10.186, 19.051], [1.36, 2.795, 16.099], [6.477, 8.519, 21.545], [8.158, 9.955, 17.036], [9.204, 8.52, 21.738], [8.706, 3.302, 16.456], [1.232, 5.022, 21.557], [7.735, 8.52, 23.127], [2.485, 1.512, 23.135], [6.426, 1.77, 19.438], [0.217, 10.244, 20.033], [6.479, 5.027, 21.541], [1.466, 1.297, 19.509], [3.636, 10.262, 23.56], [8.077, 8.981, 18.831], [8.882, 10.27, 23.553], [7.732, 1.519, 23.124], [6.476, 1.52, 21.538], [5.258, 3.326, 19.999], [5.155, 6.672, 19.932], [9.204, 1.522, 21.74], [3.949, 1.512, 21.739], [9.532, 0.27, 15.869], [2.595, 2.852, 18.928], [3.954, 5.016, 21.747], [2.485, 8.511, 23.136], [4.95, 8.428, 17.899], [-0.009, 8.905, 12.195], [7.732, 5.019, 23.127], [0.917, 0.789, 15.966], [5.066, 10.265, 22.028], [0.039, 3.174, 19.838], [8.05, 1.144, 18.353], [6.288, 10.321, 16.595], [1.229, 1.524, 21.55], [3.952, 8.513, 21.745], [5.556, 4.969, 17.47], [6.442, 6.77, 23.506], [0.319, 1.341, 17.879], [-0.177, 6.77, 22.035], [5.071, 6.766, 22.033], [2.488, 5.012, 23.14], [9.307, 2.75, 18.22], [1.648, 9.48, 15.249], [0.0, 6.884, 19.925], [2.527, 4.869, 17.2], [6.869, 10.258, 12.362], [7.691, 1.898, 11.155], [3.109, 7.31, 15.427], [8.318, 7.901, 16.553], [2.479, 6.965, 18.898], [6.486, 3.336, 16.374], [3.014, 0.829, 16.662], [3.841, 6.567, 17.319], [7.594, 3.501, 19.035], [5.261, 6.898, 12.65], [0.178, 4.574, 15.666], [8.939, 5.04, 14.49], [8.831, 7.162, 14.701], [2.734, 3.216, 12.346], [2.765, 10.114, 13.314], [7.05, 6.25, 13.485], [4.739, 2.974, 13.423], [1.354, 5.055, 19.174], [0.608, 3.858, 13.728], [1.678, 8.203, 13.212]]}, "run_times": ["melt and quench of 2 cells with the learned potential PET-MAD, 64 runs (164 atoms): 2,050 to 5,884 s each on 4 vCPUs (AMD EPYC, Intel Xeon).", "r²SCAN relaxation in VASP, 128 runs (164 atoms): 921 to 14,231 s each on 16 vCPUs (AMD EPYC, Intel Xeon).", "HSE06 single point in VASP, 4 runs (164 atoms): 1,206 to 1,840 s each on 16 vCPUs (AMD EPYC)."]}